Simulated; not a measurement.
{"formula": "CaCrP4O12", "space_group": "C2/c", "property": "magnetic ground state among collinear orders", "method": {"name": "r²SCAN+U (U = 1 eV on Cr)", "program": "dft", "known_error": "On oxides and halides with a U in our tests, it told rightly whether a magnet has a net moment or is an antiferromagnet in 158 of 184, missed measured ordered moments by 0.3 μB on average, and gave an order to 10 of 11 that really have none. Its competing phases and elements may have used one too. Put on one zero, their energies agreed within 0.13 meV per atom in nine of ten, but about one magnetic run in fifty ended in another state."}, "notes": ["The moments are spins alone, and a site's is that within a sphere whose radius is about 0.4 of its atom's shortest bond.", "In our tests on oxides, the gap in r²SCAN with a U missed measured ones by 0.5 eV on average, and was about as often too wide as too narrow."], "caution": "Some of these results are doubtful; see the notes after them.", "values": {"magnetic_order": "ferromagnetic", "kind_of_order_is_decided_in_this_method": false, "net_moment_μB_per_formula_unit": 4.0, "magnetisation_T": 0.2, "site_moments_μB": {"Cr": 3.13}, "list_of_orders": [{"order": "spins opposed in all of the Cr–Cr pairs at 5.68 Å and none at 6.74 Å", "energy_meV_per_magnetic_atom": 0.0}, {"order": "parallel spins", "energy_meV_per_magnetic_atom": 0}, {"order": "spins opposed in half of the Cr–Cr pairs at 5.68 Å and half at 6.74 Å", "energy_meV_per_magnetic_atom": 0.3}, {"order": "spins opposed in all of the Cr–Cr pairs at 5.68 Å and half at 6.74 Å", "energy_meV_per_magnetic_atom": 0.3}]}, "structure": {"cell": {"a": 12.284, "b": 8.785, "c": 10.228, "beta": 120.21}, "sites": [["Ca", "4e", 0, 0.5432, 0.25], ["Cr", "4c", 0.25, 0.25, 0], ["P", "8f", 0.0037, 0.2233, 0.4735], ["P", "8f", 0.1897, 0.0074, 0.7057], ["O", "8f", 0.0391, 0.3594, 0.4198], ["O", "8f", 0.0592, 0.2462, 0.9333], ["O", "8f", 0.082, 0.116, 0.1684], ["O", "8f", 0.1266, 0.1218, 0.5654], ["O", "8f", 0.2053, 0.4315, 0.8027], ["O", "8f", 0.2171, 0.0849, 0.8473]], "relaxed_in": "r²SCAN+U (U = 1 eV on Cr)", "starting_structure": "a calculated one from the Materials Project"}, "ground_state": {"method": "r²SCAN+U", "program": "dft", "energy_above_hull_meV_per_atom": 35}, "notes_on_the_results": {"notes": ["By their coarse meshes of k-points, the list's energies can be several meV off.", "The lowest orders that were compared lie within 1 meV per magnetic atom of each other, so in this method the crystal would order only below about 10 K, if at all, unless other pairs of spins couple more strongly.", "The magnetic order is undecided, since the lowest states are too close to rank with confidence. One of them has opposed spins and no net moment, and the values are for another.", "This is the lowest state found from seven collinear starts. The list's distances and energies, per Cr, are from rougher runs with fewer k-points, on the structure relaxed from parallel spins. With the full k-points, and relaxed only where that promised a gain, the best other state lies within 0.1 meV per Cr of it. In the rougher runs, an opposed order at +0.5 meV per Cr has a gap in r²SCAN+U that is 0.11 eV wider than parallel spins'. The list leaves out further states, from +0.3 up.", "The electrons with a U may settle in several states, and this is the lowest that a search found in this cell."]}}